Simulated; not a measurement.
{"formula": "Fe7Co", "space_group": "Immm", "property": "surface energy and work function", "of": {"face": "(0 1 1)", "terminations": ["Fe, with Co at 0.48 Å beneath it as cut", "Fe, with Fe at 0.49 Å, Fe at 0.98 Å, Fe at 1.47 Å, Fe at 1.96 Å, Fe at 2.46 Å and Co at 2.94 Å beneath it as cut"]}, "method": {"name": "r²SCAN on a slab", "program": "dft", "known_error": "In our r²SCAN tests on four faces of Fe and Ni, work functions were 0.25 to 1.0 eV too low, and Fe's mean surface energy matched measurement; other magnets' are untested."}, "notes": ["The slab was started in the crystal's magnetic order, and no other was tried at the face.", "The surface stress is rough: in our test on one face of a metal, it went from 0.8 to 1.9 N/m with the mesh and the thickness.", "The moments are sizes, for each element's outermost atoms, however deep those lie. Each is within a sphere whose radius is about 0.4 of its atom's shortest bond, so a change in that bond at the face changes the value by that alone.", "The cut breaks 59.2 Fe–Fe (2.47 to 2.88 Å) and 16.9 Fe–Co (2.47 to 2.86 Å) bonds per nm², for the two new faces together.", "The slab's two sides differ, so its energy and stress are their means, and any pair of numbers is in the order of the terminations.", "The slab is bare and stoichiometric. A learned potential (PET-OMat) chose its cut and starting positions, from which r²SCAN relaxed it, with its middle held. A reconstruction may have been missed, and no other thickness was tried.", "The remaining notes are on the crystal's structure and ground state.", "r²SCAN puts the magnetic metals Cr, Fe and Co too low in energy beside many of their compounds, so one that has been made can seem unstable, most of all where that element is among its competing phases.", "r²SCAN can give a metal moments that are too large, or that the real one lacks, and can choose the wrong order."], "structure": {"cell": {"a": 2.846, "b": 4.043, "c": 16.128}, "sites": [["Fe", "2a", 0, 0, 0], ["Fe", "4i", 0, 0, 0.2501], ["Fe", "4j", 0.5, 0, 0.1258], ["Fe", "4j", 0.5, 0, 0.3768], ["Co", "2c", 0.5, 0.5, 0]], "relaxed_in": "r²SCAN", "starting_structure": "a calculated one from the Alexandria database", "slab": {"atoms": 24, "thickness_A": 11.8, "surface_cell": {"a": 2.85, "b": 8.43, "gamma": 80.3}}}, "values": {"mean_surface_energy_J_per_m2": 2.63, "work_function_eV": [4.42, 4.36], "mean_tensile_surface_stress_averaged_over_directions_N_per_m": 2.0, "outer_atoms_move_out_from_slab_middle_A": [{"Fe": -0.11}, {"Fe": -0.11}], "moment_within_spheres_of_topmost_atoms_μB": [{"Fe": 3.12, "Co": 1.94}, {"Fe": 3.06, "Co": 1.91}], "their_moment_within_spheres_in_the_crystal_μB": [{"Fe": 2.83, "Co": 1.91}, {"Fe": 2.77, "Co": 1.91}]}, "ground_state": {"method": "r²SCAN", "program": "dft", "energy_above_hull_meV_per_atom": 3, "magnetic_order": "ferromagnetic"}, "notes_on_the_results": {"notes": ["Another cut of this face gives 2.66 J/m².", "Another cut of this face gives 2.63 J/m², as the mean of its two sides."]}, "run_times": {"this_property": ["The learned potential PET-OMat, first guess at the structure, which DFT may not use (8 atoms): 13 s on 4 vCPUs (AMD EPYC).", "The learned potential PET-OMat, screening and relaxations of candidate slabs, 3 runs (at most 96 atoms): from 60 s (1 face) to 2.6 min (14 faces) on 16 vCPUs, summing to 4.7 min.", "r²SCAN relaxation in a fixed cell, 7 runs (spin-polarised, cell with vacuum): from 50 s (16 atoms, 117 k-points, 5 steps) to 4.6 min (64 atoms, 26 k-points, 5 steps) on 16 vCPUs (AMD EPYC), summing to 19 min.", "r²SCAN single point, 12 runs (spin-polarised): from 57 s (8 atoms, 2,394 k-points) to 5.8 min (48 atoms, 76 k-points, cell with vacuum) on 16 vCPUs (AMD EPYC), summing to 28 min.", "Together these used 14 vCPU-hours.", "These runs were for 7 cuts of its faces together."]}}